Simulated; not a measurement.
{"formula": "CaCu2Ge2", "space_group": "I4/mmm", "property": "Seebeck coefficient against doping and temperature", "of": {"carriers": "holes"}, "method": {"name": "Boltzmann equation at a constant relaxation time, on HSE06's bands with spin–orbit coupling, as our own script fitted them to its levels and r²SCAN's", "program": "The DFT code and BoltzTraP2 26.3.1", "known_error": "In our tests on five undoped semimetals at 300 K, it had the wrong sign in two, and missed the measured coefficients by 8 to 79 μV/K, while it gave another, Fe₂VAl, a false gap of about 1 eV. In later tests with the DFT code on ScAs and WSi₂, whose bands overlap by over 1 eV, it had the right signs, and missed their small coefficients by up to 7 μV/K. Our only test on a doped crystal whose bands overlap by over 0.1 eV in r²SCAN was Cu₃SbSe₄, which is really a semiconductor, and there it missed measured coefficients by up to 370 μV/K."}, "notes": ["Each mass is that of one parabolic band with as many holes and the same conductivity or Seebeck coefficient. Those are of the holes alone, and count the undoped crystal's own among them. The Seebeck mass is null where no such band was found.", "The values without an axis are for grains of all orientations side by side.", "While one sign of carrier conducts, the coefficient depends on how the relaxation time changes with energy, and not on its length. The second set of values has scattering in proportion to the density of states, which in doped crystals missed measurements by more, nearly always falling short, and sometimes had the wrong sign. Among undoped semimetals it had the measured sign in CoSi, NbP, NbAs, TaAs and ScAs, but on r²SCAN's bands not in Fe₂VAl.", "Doping only moves the Fermi level in the static crystal's bands, which is crude at 10²¹ per cm³. Phonon drag and polarons are left out, and whether the crystal can be so doped or so heated isn't calculated."], "caution": "Some of these results are doubtful; see the notes after them.", "structure": {"cell": {"a": 4.114, "c": 10.178}, "sites": [["Ca", "2a", 0, 0, 0], ["Cu", "4d", 0, 0.5, 0.25], ["Ge", "4e", 0, 0, 0.3779]], "relaxed_in": "r²SCAN", "starting_structure": "a calculated one from the Materials Project"}, "values": {"seebeck_coefficient_microvolt_per_K": null}, "ground_state": {"method": "r²SCAN", "program": "dft", "energy_above_hull_meV_per_atom": 0, "magnetic_order": "none"}, "notes_on_the_results": {"notes": ["The fit to HSE06's levels misses by more than our check allows. The interpolation misses further points by about 15 meV, which is more than our check allows. So the figures are only a guide, and aren't counted as this crystal's values.", "The bands are r²SCAN's, corrected by a fit to HSE06's own levels at 76 k-points. Near the edges the fit misses a point that is left out of it by about 40 meV, on average.", "The bands have an overlap of 3.97 eV, against an overlap of 3.42 eV in r²SCAN with spin–orbit coupling. A narrow gap or an overlap can change much with the method, and these results with it.", "Within 0.3 eV of their top, the valence bands have maxima at a point near k = (0.11, 0.11, 0.94) (4 valleys). Here k is in the reciprocal axes of the conventional cell. Valleys with a barrier of under 15 meV between them count as one.", "BoltzTraP2 interpolated the bands from 826 k-points that symmetry leaves distinct, and misses further points in and around the overlap by about 15 meV.", "If the real crystal has a gap, even HSE06 may leave it too narrow or closed, since the structure was relaxed without one, which can move the bonds that set it.", "The undoped crystal's own electrons and holes change the coefficient by 10 μV/K or more up to 10²¹ per cm³ at 300 K, up to 10²¹ at 600 K and up to 10²¹ at 900 K, and the second set's often at heavier doping and lower temperature too. Those values hang on the overlap, and on giving electrons and holes the same relaxation time.", "The undoped values hang on the overlap, and the coefficient above all on the assumption that electrons and holes have the same relaxation time. At 300, 600 and 900 K the two sets disagree even in its sign, so the bands alone don't settle it.", "The highest power factor is sought among the dopings of 10¹⁷ to 10²¹ per cm³ that give the coefficient the carriers' own sign, and leave the Fermi level within 0.5 eV of the overlap. At 600 and 900 K it is still rising at one of those limits. At 300, 600 and 900 K its coefficient is under 100 μV/K in size, so the carriers' own conduction of heat would leave a poor thermoelectric."]}, "run_times": {"this_property": ["r²SCAN+SOC single point with band energies, 10 runs (5 atoms, 576 k-points): from 11 s (bands at 25 k-points) to 17 s (bands at 138 k-points) on 16 vCPUs (AMD EPYC), summing to 2.2 min.", "r²SCAN+SOC single point with band energies (5 atoms, 576 k-points, bands at 12 k-points): 18 s on 4 vCPUs (AMD EPYC).", "Gaussian-process model of a hybrid's correction to the bands, 5 runs: 1 to 2 s each on 4 vCPUs (AMD EPYC), summing to 8 s.", "HSE06+SOC single point with band energies, 4 runs (5 atoms, 75 k-points, light settings): from 3.1 min (bands at 15 k-points) to 5.7 min (bands at 19 k-points) on 16 vCPUs (AMD EPYC), summing to 16 min.", "BoltzTraP2, band interpolation and Boltzmann transport (5 atoms, 13 bands, 826 irreducible k-points): 52 s on 4 vCPUs (AMD EPYC).", "BoltzTraP2, band interpolation and search for valleys (5 atoms, 13 bands, 826 irreducible k-points): 36 s on 4 vCPUs (AMD EPYC).", "Together these used 4.9 vCPU-hours."]}}